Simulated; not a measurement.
{"formula": "Zr2RuAg", "space_group": "P4/mmm", "property": "electric field gradients and quadrupole couplings", "method": {"name": "r²SCAN", "program": "dft", "known_error": "In our tests on 74 crystals, 83 quadrupole couplings of various elements lay typically 10% from the measured ones, and within 25% four times in five, though small ones can be far off."}, "notes": ["The gradients are for atoms at rest. Vzz is the tensor's principal value of largest size. A coupling is the size of eQVzz/h, for the isotope's tabulated quadrupole moment Q (Stone, IAEA, INDC(NDS)-0833, 2021)."], "caution": "Some of these results are doubtful; see the notes after them.", "structure": {"cell": {"a": 3.226, "c": 7.215}, "sites": [["Zr", "2g", 0, 0, 0.2278], ["Ru", "1c", 0.5, 0.5, 0], ["Ag", "1d", 0.5, 0.5, 0.5]], "relaxed_in": "r²SCAN", "starting_structure": "a calculated one from the Alexandria database"}, "values": {"sites": {"Zr": {"Vzz_1e21_V_per_m2": 0.29, "asymmetry": 0.0, "isotope": "91Zr", "quadrupole_coupling_size_MHz": 1.23, "highest_NQR_line_MHz": 0.369}, "Ru": {"Vzz_1e21_V_per_m2": -0.61, "asymmetry": 0.0, "Vzz_axis": "along c", "isotope": "101Ru", "quadrupole_coupling_size_MHz": 6.8, "highest_NQR_line_MHz": 2.04}, "Ag": {"Vzz_1e21_V_per_m2": 2.02, "asymmetry": 0.0}}}, "ground_state": {"method": "r²SCAN", "program": "dft", "energy_above_hull_meV_per_atom": 100, "magnetic_order": "none"}, "notes_on_the_results": {"notes": ["By Löwdin's projections, Ru's d orbitals hold 7.40 electrons, and dxy + dx²−y² − (dxz + dyz)/2 − dz² is −0.06, with z along the axis of Vzz. These counts move charge from anions to cations, so they compare only between sites with like neighbours, and to about 0.03 electron. A positive imbalance makes Vzz more positive, but uneven p orbitals, which aren't counted, often outweigh it.", "At Zr and Ag, a coarser mesh of k-points may change the gradient by up to a quarter, or by 0.04 × 10²¹ V/m² where it is small."]}, "run_times": {"this_property": ["r²SCAN single point with electric field gradients (4 atoms, 13,520 k-points): 10 s on 16 vCPUs (AMD EPYC).", "r²SCAN single point with electric field gradients (4 atoms, 5,184 k-points): 59 s on 4 vCPUs (Intel Xeon).", "r²SCAN single point (4 atoms, 2,700 k-points): 52 s on 4 vCPUs (Intel Xeon).", "Together these used 10 vCPU-minutes."]}}